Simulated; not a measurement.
{"formula": "Mg3ZnO4", "space_group": "Cm", "property": "point defect", "of": {"defect": "Cl on O's site", "site": ["O", "2a", 0.3032, 0, 0.3046]}, "method": {"name": "HSE06 supercell at one k-point, with the atoms held where r²SCAN left them after a search in PBEsol, and corrected for its size", "program": "VASP 6.6.1, with our DFT code for the band gap and the permittivities, and pydefect 0.10.1 for the correction", "known_error": "Twenty donors' levels were 0.13 eV from measured ones on average, but the eight deeper than 0.1 eV were 0.3 off and the worst 1.2."}, "notes": ["A DX centre isn't ruled out, since the search has missed that deep state of charge −1 in other such donors. Only the nearest neighbours are listed, so longer bonds may be left out.", "The remaining notes are on the crystal's structure and ground state.", "The gap in r²SCAN is typically 20 to 30% too narrow, by our tests."], "caution": "Some of these results are doubtful; see the notes after them.", "values": {"host_band_gap_eV": 4.32, "stable_charges": [1, 0], "transition_levels": [{"charges": "+1/0", "above_valence_band_eV": 4.21, "below_conduction_band_eV": 0.11, "kind": "shallow donor"}]}, "structure": {"cell": {"a": 11.656, "b": 3.274, "c": 5.655, "beta": 119}, "sites": [["Mg", "2a", 0, 0, 0], ["Mg", "2a", 0.2488, 0, 0.915], ["Mg", "2a", 0.498, 0, 0.5028], ["Zn", "2a", 0.7461, 0, 0.4172], ["O", "2a", 0.0554, 0, 0.723], ["O", "2a", 0.3032, 0, 0.3046], ["O", "2a", 0.5503, 0, 0.2197], ["O", "2a", 0.8053, 0, 0.8086]], "relaxed_in": "r²SCAN", "starting_structure": "an ordered model of a disordered alloy, made by putting other elements into a structure from the Materials Project or the Crystallography Open Database and relaxing it with the learned potential PET-OMat"}, "ground_state": {"method": "r²SCAN", "program": "our DFT code", "energy_above_hull_meV_per_atom": 82, "magnetic_order": "none"}, "notes_on_the_results": {"notes": ["Charges from +1 to −1 were calculated, in a supercell of 72 atoms whose images lie 9.8 Å apart. There, at one mean-value k-point, away from Γ, VASP relaxed ten defect structures with PBEsol, and then, with r²SCAN, the best at each charge that the defect held. A relaxation stops, often at its first step in the second functional, once it is predicted to gain under 4 meV more in the first or 8 meV in the second, and that gain is counted. One that runs out of steps may have up to 50 meV left. The size correction (after Kumagai and Oba) uses a static permittivity of 5.9 to 7.2 by axis. Of three sites it is on the one that is lowest at a charge of +1, by 0.31 and 0.71 eV in PBEsol. Its other charges were started only there, and on another site its levels may differ. Of the four sites that O has, only three were calculated.", "VASP then ran HSE06 on two of the defect's structures and on the perfect cell, with the atoms held. Those are the states that were stable in r²SCAN or might become so, and the hybrid hasn't tested any other charge. The valence-band top is the perfect cell's highest level, moved by r²SCAN's step from its k-point to the true top, and the gap of 4.3 eV is HSE06's by our DFT code.", "As the Fermi level rises through the gap, the defect's charge goes from +1 to 0. (+1/0) is shallow: no deeper state of its electron was found, and a hydrogen-like model with a calculated band mass of 0.33 free-electron masses binds it by roughly 0.11 eV. No negative state was found to be stable in the gap.", "Counting from the valence-band top, the study from r²SCAN's energies, in the same gap, has (+1/0) shallow, about 0.11 eV from the conduction-band bottom by a hydrogen-like model.", "At a charge of +1, it has 2 Zn at 2.37 Å and 2 Mg at 2.38 to 2.46 Å, where O had 2 Mg at 1.98 Å and 2 Zn at 1.99 Å.", "In HSE06 some of the charge is in a band at a charge of 0, so that state is left out.", "These further numbers aren't settled. A state at a charge of 0 isn't counted, since some of the charge is in a band. If it is counted, then by HSE06's own states, at +1 and 0, (+1/0) lies 0.25 eV inside the conduction band. The energy of so spread an electron depends on the cell. At its one k-point, the perfect crystal's lowest empty level lies 0.69 eV above the conduction-band bottom, and the electron gains up to 0.15 eV by exchange with itself.", "A shallow level's depth isn't the hybrid's own, since the model takes its mass and permittivity from the study in r²SCAN. HSE06 often makes so wide a gap too narrow, by a few tenths of an eV or, in the widest, by over 2 eV, so levels may lie further from one edge or both than is given, and one just inside the true gap may be missed.", "The remaining notes are on the crystal's structure and ground state.", "Another structure of this formula, one from the Materials Project in space group Pm-3m, lies 60 meV per atom below the crystal."]}, "run_times": {"this_property": ["Our DFT code, r²SCAN single point (8 atoms, 96 k-points): 5 s on 4 vCPUs (AMD EPYC).", "Our DFT code, HSE06 single point (8 atoms, 48 k-points): 14 s on 16 vCPUs (AMD EPYC).", "Our DFT code, r²SCAN single point with band energies (8 atoms, 225 k-points, bands at 4 k-points): 7 s on 4 vCPUs (AMD EPYC).", "Our DFT code, r²SCAN DFPT Γ-point phonons, permittivity and Born charges with their ground state (8 atoms, 96 k-points, further k-points of its own for the field's response): 18 s on 16 vCPUs (Intel Xeon).", "pydefect, finite-size charge corrections, 10 runs: 2 to 3 s each on 4 vCPUs, summing to 27 s.", "Its runs, timed or not, include those on the perfect crystal, and the semilocal search for the defect's structures."]}}